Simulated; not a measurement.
{"formula": "Sc5Au2Si2", "space_group": "Cmce", "property": "Mössbauer parameters", "of": {"nucleus": "197Au"}, "method": {"name": "r²SCAN", "program": "dft", "known_error": "Those of linear gold(I) were 11 to 38% too small, and those of square-planar gold(III) up to 1.9 mm/s off, most of all where the measured one is near zero."}, "notes": ["Spin–orbit coupling is left out, which can move the gradients at and beside Au. In our tests it moved some heavy elements' by next to nothing, and Bi's in Bi₂Se₃ by over half.", "The line was fitted to shifts from −1.47 to +2.45 mm/s, so one outside that range may be further off."], "values": {"sites": {"Au": {"isomer_shift_mm_per_s": null, "quadrupole_splitting_mm_per_s": -2.66, "Vzz_1e21_V_per_m2": -24.6, "asymmetry": 0.34, "Vzz_axis": "along a (towards a neighbouring Sc)"}}}, "structure": {"cell": {"a": 14.618, "b": 6.981, "c": 6.995}, "sites": [["Sc", "4a", 0, 0, 0], ["Sc", "16g", 0.1325, 0.1787, 0.327], ["Au", "8d", 0.2105, 0, 0], ["Si", "8f", 0, 0.1229, 0.6242]], "relaxed_in": "r²SCAN", "starting_structure": "a calculated one from the Alexandria database"}, "ground_state": {"method": "r²SCAN", "program": "dft", "energy_above_hull_meV_per_atom": 24, "magnetic_order": "none"}, "notes_on_the_results": {"notes": ["The parameters are for atoms at rest. Velocities are for the γ ray of 77.3 keV. The splitting has the sign of eQVzz, for the ground level's tabulated quadrupole moment Q of +547 mb (Stone, IAEA, INDC(NDS)-0833, 2021).", "At Au the isomer shift comes out as +7.02 mm/s.", "By Löwdin's projections in the DFT code, Au's d orbitals hold 9.58 electrons, and dxy + dx²−y² − (dxz + dyz)/2 − dz² is +0.02, with z along the axis of Vzz. These counts move charge from anions to cations, so they compare only between sites with like neighbours, and to about 0.03 electron. A positive imbalance makes Vzz more positive, but uneven p orbitals, which aren't counted, often outweigh it.", "The isomer shift is against a source in Pt, from the density at the nucleus by a straight line that is fitted to the measured shifts of 12 sites. It misses those by nearly a fifth of their range, so the shift isn't given as a value."]}, "run_times": {"this_property": ["r²SCAN single point with electric field gradients (18 atoms, 640 k-points): 3.2 min on 4 vCPUs (Intel Xeon).", "r²SCAN single point with electric field gradients on a coarser k-mesh as a check (18 atoms, 300 k-points): 84 s on 4 vCPUs (Intel Xeon).", "r²SCAN single point (18 atoms, 300 k-points): 17 s on 16 vCPUs (AMD EPYC).", "Together these used 23 vCPU-minutes."]}}